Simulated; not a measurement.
{"series": "infrared bands: recombinative desorption, as the site changes (reaction: Cl* + H* → HCl(g); crystal: Si; face: (001)-2×1; cover of the other sites: none; site's atoms: Si and Ge)", "what_changes": "the site", "about": "These values are gathered from the members' own records, and the series may have further members that aren't given here. A pair of members is compared in the methods that have both. The methods disagree on it if two put it in opposite orders, each by more than any stated margin, and it's otherwise too close to tell if one is within that margin. Signs are counted likewise. A percentage is null where the mean size is within the margin. Agreement between methods doesn't show that they're right.", "quantities": [{"quantity": "the harmonic wavenumber of the mean A–H stretch of AH, before the step, in cm⁻¹", "methods_and_checks": ["Plane-wave PAW DFT on slabs in VASP 6.6.1, with each method's force constants at its own minimum, for the atoms around the named group alone. In the quantity's name, M stands for an added group's central atom, A for one of the face's own atoms other than C, N, O or a chalcogen, and Hal for a halogen. A mean is over r²SCAN+rVV10's modes of that motion, by our code's assignment, whatever their phase or intensity, so neither it nor a highest mode need be where a member's band peaks. The other methods' modes are matched to those. Anharmonicity, which these values lack, lowers a stretch of H by about 4%, or more if it's hydrogen-bonded. Against 31 measured bands of groups on semiconductors, r²SCAN+rVV10's wavenumbers (with anharmonicity for stretches of H, and otherwise harmonic) are a median 0.6% off, or 12 cm⁻¹, with 12 too high. 30 are within 6%, and the worst is 7% off. Of 23 differences of 20 cm⁻¹ or more between like bands, 23 have the right sign, and their median error is 30%. That passed our marks, which were a median of 2.5%, nine in ten within 6%, four signs in five, and differences to 50%."], "members": [{"member": "at neighbouring atoms of two dimers in one row (Si–Cl and Ge–H)", "note": "Here it's the mean Ge–H stretch of GeH on three Si.", "r²SCAN+rVV10": 2095.0, "rev-vdW-DF2": 2002.0, "PBEsol": 2034.0}, {"member": "at the two atoms of one dimer (Si–Cl and Ge–H)", "note": "Here it's the mean Ge–H stretch of GeH on three Si.", "r²SCAN+rVV10": 2083.0, "rev-vdW-DF2": 1987.0, "PBEsol": 2015.0}], "agreement": {"margin": 10.0, "all methods": {"on_each_member's_sign": {"agree": 2, "disagree": 0}, "on_each_pair's_order": {"agree": 1, "disagree": 0}}, "rev-vdW-DF2 against r²SCAN+rVV10": {"on_each_member's_sign": {"agree": 2, "disagree": 0}, "on_each_pair's_order": {"agree": 1, "disagree": 0}, "mean_difference": -94.5, "mean_absolute_difference_as_percent_of_the_mean_size": 4.5, "mean_absolute_difference_in_changes_between_members_as_percent_of_their_mean_size": 25.0}, "PBEsol against r²SCAN+rVV10": {"on_each_member's_sign": {"agree": 2, "disagree": 0}, "on_each_pair's_order": {"agree": 1, "disagree": 0}, "mean_difference": -64.5, "mean_absolute_difference_as_percent_of_the_mean_size": 3.1, "mean_absolute_difference_in_changes_between_members_as_percent_of_their_mean_size": 58.3}}}]}